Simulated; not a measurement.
{"compound": "Sc(C5Me5)2(CH2SiMe3)", "formula": "C24H41ScSi", "g_per_mol": 402.6, "ligands_with_charges_guessed_from_their_bond_lengths": {"C5Me5": "Cc1c(C)c(C)[c-](C)c1C, bound by 5 C", "CH2SiMe3": "C[Si](C)(C)[CH2-], bound by 1 C"}, "crystal": "The start is a measured structure (at 104 K, Minasian et al., 2006, doi:10.1107/S1600536806026602; COD 2209854). As it's used here, it's in P2_1/c and is made of molecules, with 4 C24H41ScSi in a primitive cell.", "method": "Plane-wave PAW DFT in VASP 6.6.1, at 520 eV, without spin–orbit coupling. rev-vdW-DF2 relaxed the crystal, with its cell and in its starting symmetry unless a mode at Γ proved clearly unstable, and the free molecule. r²SCAN-D4, r²SCAN+rVV10 and, in all but the dearest crystals, PBE0-D4 are single points on those structures. The compound is taken to stay this crystal and to evaporate whole: melting, other crystal forms, the loss of a ligand and decomposition weren't calculated, so a value doesn't show that it can be sublimed. Each molecule is in a cube that keeps it over 9 Å from its images, with a dipole correction. The crystal's k-mesh is 2×1×1 for its energies, in a primitive cell of 11.2×14.7×15.0 Å, and repeats over at least 10.5 Å for its relaxation. PBE0's exact exchange is cut off at 7 Å in both phases. No larger or smaller molecule was tried in the vapour. Its vibrations weren't calculated, so it has no vapour pressure, and the crystal's stability is untested.", "known_errors": ["In a check against measurements, rev-vdW-DF2 met our marks for enthalpies and temperatures, but missed our mark for changes between like compounds. They're mostly halides, carbonyls, cyclopentadienyls and β-diketonates, with no amide or alkoxide. Some vibrations, single points and gases' shapes were redone after its first scores.", "On 69 measured crystals the enthalpy's mean error was 13% in rev-vdW-DF2, 13% in r²SCAN-D4, 19% in r²SCAN+rVV10 and 11% in PBE0-D4, with biases of +8%, +3%, +17% and +3%. Part of that is the measurements', as two of one compound differ by 13% on average, in the 39 that have several. In rev-vdW-DF2 the change between 92 like pairs was off by 14 kJ/mol (81% of its mean size), with the right sign in 40 of the 53 changes of 10 kJ/mol or more.", "On 29, the kelvins at which a measured pressure is reached were off by 8%, 12%, 8% and 12%, in that order of methods, and the pressures by a mean 1.0, 1.6, 1.0 and 1.7 powers of ten. For the 16 metal-organics, hypothetical packings included, log10 of the calculated pressure over the measured one averaged +1.2, +1.9, +0.1 and +2.4, and 9 M(acac)3's entropies of sublimation were 12 to 20% too high, which r²SCAN+rVV10's high enthalpies offset.", "Hypothetical packings were off by 24% in 25 enthalpies and 15% in 6 temperatures, in rev-vdW-DF2. The worst temperature, ZrBr4's, was off by -44%.", "A second DFT program, our DFT code, repeated 44 early crystals' static energies on the same structures. It differed by a mean 1.5% in r²SCAN+rVV10, but was always lower in rev-vdW-DF2: by 4 to 7% for compounds with carbon, and by up to 18% for halides.", "In small crystals, 680 eV (six tested) or finer grids (five) moved the static energies by 0.6% at most. Another 3 Å on the least vacuum and the mesh's least repeat (eleven) moved them by up to 0.3%, or 2% in SbI3. A larger cell for the vibrations moved six crystals' entropies by up to 1.6%, and their lowest optical modes by up to 7%, but in 39 whose first cell had forces of over 0.04 eV/Å it moved the entropy by up to 6%, and in 17 of those a low mode by 10 to 58%. ", "For a random 30 early molecules of over 35 atoms, a longer search of the gas's shapes, from another seed, gained at most 0.6 kJ/mol (0.3% of the static energy). "], "spin": {"net_unpaired_electrons": "0", "about": "No other spin of the crystal's own molecule was calculated."}, "sublimation": [{"change": "Sc(C5Me5)2(CH2SiMe3), crystal → Sc(C5Me5)2(CH2SiMe3), gas", "static_energy_kJ_per_mol": {"rev-vdW-DF2": 140.0, "r²SCAN-D4": 123.5, "r²SCAN+rVV10": 144.8, "PBE0-D4": 114.5, "range": "30.3 kJ/mol, 23% of their mean size"}, "enthalpy_at_298_K_kJ_per_mol_guessed_as_2RT_less": {"rev-vdW-DF2": 135.1, "r²SCAN-D4": 118.6, "r²SCAN+rVV10": 139.9, "PBE0-D4": 109.6, "range": "30.3 kJ/mol, 24% of their mean size"}}], "parts_of_the_first_static_energy_kJ_per_mol": {"parting_the_rigid_molecules_in_rev-vdW-DF2": 146.4, "their_relaxing_in_the_gas_in_rev-vdW-DF2": -6.4, "the_D4_term_of_r²SCAN-D4": 85.7, "the_D4_term_of_PBE0-D4": 134.5}, "in_rev-vdW-DF2": {"mean_bonds_Å": {"measured": {"Sc–C": 2.479}, "relaxed_crystal": {"Sc–C": 2.48}, "gas": {"Sc–C": 2.488}}, "crystal": {"density_g_per_cm3": 1.143, "short_contacts_between_molecules_Å": {"C···H": 2.51, "H···H": 2.18, "C···C": 3.53}, "space_group": "P2_1/c", "hall_symbol": "-P 2ybc", "cell_Å_and_degrees": [14.65, 11.152, 14.95, 90.0, 106.679, 90.0], "fractional_sites": "Sc 0.2452 0.5529 0.3668; Si 0.3231 0.2335 0.3874; C 0.1943 0.3749 0.5478; C 0.3509 0.5858 0.6042; C 0.0200 0.4742 0.3831; C 0.2620 0.8182 0.5016; C 0.0464 0.7541 0.3752; C 0.4176 0.7420 0.3343; C 0.2056 0.8506 0.2590; C 0.4143 0.4901 0.2385; C 0.0688 0.6380 0.1523; C 0.1957 0.4174 0.1419; C 0.3719 0.1322 0.4922; C 0.1915 0.1964 0.3386; C 0.3828 0.1749 0.2991; C 0.1886 0.4961 0.5034; C 0.2555 0.5912 0.5325; C 0.1081 0.5426 0.4335; C 0.2156 0.6973 0.4832; C 0.1233 0.6679 0.4235; C 0.3293 0.6775 0.2790; C 0.2337 0.7223 0.2526; C 0.3279 0.5591 0.2420; C 0.1729 0.6290 0.2036; C 0.2313 0.5285 0.1972; C 0.3472 0.3955 0.4169; H 0.2641 0.3315 0.5581; H 0.1394 0.3140 0.5061; H 0.1824 0.3823 0.6175; H 0.4103 0.6062 0.5747; H 0.3644 0.4965 0.6366; H 0.3553 0.6519 0.6602; H 0.0369 0.3934 0.3481; H 0.9718 0.5300 0.3289; H 0.9789 0.4431 0.4302; H 0.2720 0.8453 0.5748; H 0.2190 0.8880 0.4566; H 0.3333 0.8194 0.4904; H 0.0133 0.7333 0.3009; H 0.0727 0.8470 0.3802; H 0.9886 0.7515 0.4091; H 0.4673 0.7587 0.2924; H 0.4583 0.6902 0.3960; H 0.4007 0.8297 0.3594; H 0.2571 0.8990 0.3156; H 0.1350 0.8599 0.2699; H 0.2026 0.8975 0.1930; H 0.4035 0.3928 0.2390; H 0.4334 0.5119 0.1739; H 0.4763 0.5126 0.2976; H 0.0577 0.6352 0.0759; H 0.0380 0.7225 0.1676; H 0.0262 0.5640 0.1690; H 0.1246 0.3911 0.1463; H 0.2439 0.3409 0.1653; H 0.1889 0.4315 0.0669; H 0.4505 0.1311 0.5117; H 0.3472 0.0389 0.4765; H 0.3512 0.1610 0.5541; H 0.1532 0.2058 0.3918; H 0.1819 0.1030 0.3130; H 0.1563 0.2552 0.2793; H 0.3535 0.2107 0.2279; H 0.3749 0.0763 0.2943; H 0.4599 0.1946 0.3220; H 0.4134 0.4187 0.3991; H 0.3654 0.4013 0.4939"}, "gas": {"Sc(C5Me5)2(CH2SiMe3)": {"search": "The learned potential OrbMol-v2 relaxed 40 shaken starts, with any groups turned, and no other isomer tried. DFT relaxed the shape that it has in the crystal's start, and the potential's lowest. They ended within 0.3 kJ/mol. One ring was then turned halfway to its next atom and it was relaxed again, which gained under 0.3 kJ/mol, if anything.", "ligand_atoms_at_bonding_distance": "Sc has 11 C", "dipole_D": 2.98, "structure_Å": "Sc 0.087 -0.320 -0.074; Si -0.863 2.497 2.102; C 2.420 -3.047 -0.494; C 2.251 -0.971 -2.977; C 2.620 -1.371 2.135; C 2.205 1.934 -1.815; C 2.729 1.721 1.337; C -1.517 -3.361 0.628; C -0.522 -3.123 -2.378; C -3.257 -0.800 1.249; C -1.229 -0.162 -3.422; C -2.939 1.240 -1.207; C -2.694 2.725 2.540; C 0.082 3.330 3.518; C -0.548 3.563 0.560; C 2.246 -1.558 -0.426; C 2.136 -0.647 -1.518; C 2.388 -0.792 0.772; C 2.184 0.679 -0.990; C 2.381 0.589 0.423; C -1.602 -2.136 -0.237; C -1.077 -1.999 -1.558; C -2.344 -0.956 0.074; C -1.434 -0.703 -2.036; C -2.220 -0.063 -1.027; C -0.389 0.699 1.897; H 2.260 -3.433 -1.509; H 1.739 -3.591 0.182; H 3.446 -3.328 -0.195; H 1.583 -0.362 -3.603; H 2.043 -2.028 -3.188; H 3.281 -0.770 -3.326; H 2.009 -2.271 2.313; H 2.388 -0.651 2.933; H 3.676 -1.673 2.264; H 1.560 1.853 -2.705; H 3.225 2.153 -2.182; H 1.872 2.812 -1.243; H 2.400 1.539 2.370; H 2.290 2.674 1.010; H 3.825 1.862 1.366; H -2.421 -3.989 0.529; H -1.425 -3.106 1.697; H -0.657 -3.993 0.360; H 0.084 -3.821 -1.785; H 0.092 -2.771 -3.218; H -1.352 -3.711 -2.812; H -3.427 0.253 1.509; H -4.242 -1.250 1.027; H -2.870 -1.305 2.147; H -0.566 -0.804 -4.016; H -0.800 0.855 -3.426; H -2.191 -0.098 -3.962; H -3.919 1.079 -1.693; H -2.379 1.937 -1.851; H -3.129 1.748 -0.252; H -3.385 2.457 1.725; H -2.885 3.783 2.789; H -2.967 2.121 3.421; H 1.171 3.321 3.355; H -0.115 2.812 4.471; H -0.229 4.381 3.636; H -1.024 4.552 0.674; H -0.956 3.109 -0.358; H 0.526 3.740 0.396; H -1.188 0.113 2.388; H 0.514 0.548 2.517"}}}, "run_times": ["r²SCAN single point on a molecule, to choose its spin, in VASP (67 atoms): 104 s on 32 vCPUs (AMD EPYC).", "rev-vdW-DF2 relaxation of a crystal and its cell in VASP (268 atoms): 1,253 s on 32 vCPUs (Intel Xeon).", "single points on a crystal, up to r²SCAN+rVV10, in VASP (268 atoms): 1,124 s on 32 vCPUs (AMD EPYC).", "single points on a crystal, up to PBE0, in VASP (268 atoms): 2,067 s on 32 vCPUs (AMD EPYC).", "rev-vdW-DF2 single point on a molecule in its crystal's shape, in VASP (67 atoms): 122 s on 32 vCPUs (AMD EPYC).", "a search of a molecule's shapes, with the learned potential OrbMol-v2 (67 atoms): 406 s on 8 vCPUs (Intel Xeon).", "rev-vdW-DF2 relaxation of a molecule in VASP, 3 runs (67 atoms): 641 to 1,645 s each on 32 vCPUs (AMD EPYC).", "single points on a molecule, up to r²SCAN+rVV10, in VASP (67 atoms): 534 s on 32 vCPUs (AMD EPYC).", "single points on a molecule, up to PBE0, in VASP (67 atoms): 444 s on 32 vCPUs (AMD EPYC)."]}